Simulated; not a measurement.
{"formula": "InAsS4", "space_group": "I-4", "property": "orbital make-up of the electronic states", "method": {"name": "r²SCAN+rVV10, with Löwdin's projections of the states", "program": "our DFT code", "known_error": "In our tests on 61 crystals, our DFT code and VASP agreed within 0.05 eV on a centre and 1 point on a share nine times in ten, but another choice of orbitals often changes a share by 10 to 60% of itself, and typically moves a centre by 0.1 eV, or by 0.3 for an early metal's d and 0.7 for a metal's p."}, "notes": ["Our DFT code projects the states on free atoms' orbitals, made orthogonal by Löwdin's method, and our own script averages over energy, so counts and shares are approximate.", "A shell's centre is the mean energy of the middle 80% of its filled states, over all its element's atoms, and its marks are the means around their 10% and 90% points. Its count includes its share of the bonds, so a formally empty shell has one too.", "Energies are from the valence-band top, and states are counted down to −17 eV. A shell may have gaps between its marks, so its centre is a mean and needn't be a level. Weight in a distant band can pull a mark far out, and the centre too.", "The shares of the highest filled and the lowest empty state are means over any states that are degenerate with them. Those within 0.3 eV can differ, since a flatter band nearby can outweigh that state.", "The rest of the states lies in shells that aren't named, such as most elements' outer s, or in no orbital, as between the atoms.", "These states are calculated without spin–orbit coupling, which would split In 5p.", "The remaining notes are on the crystal's structure and ground state.", "The gap in r²SCAN+rVV10 is typically 20 to 30% too narrow, by our tests."], "values": {"filled_shells": {"In 5s": {"electrons_per_atom": 1.0, "centre_eV": -6.1, "lower_mark_eV": -12.7, "upper_mark_eV": -3.0}, "In 5p": {"electrons_per_atom": 1.5, "centre_eV": null, "lower_mark_eV": null, "upper_mark_eV": -1.3}, "As 4s": {"electrons_per_atom": 1.4, "centre_eV": -12.74, "lower_mark_eV": -15.5, "upper_mark_eV": -8.3}, "As 4p": {"electrons_per_atom": 2.7, "centre_eV": null, "lower_mark_eV": null, "upper_mark_eV": -3.3}, "S 3p": {"electrons_per_atom": 4.5, "centre_eV": -2.07, "lower_mark_eV": -5.5, "upper_mark_eV": -0.4}}, "shares_within_0.3_eV_of_the_valence_band_top_percent": {"S 3p": 96, "In 5p": 1, "As 4p": 1, "the rest": 2}, "shares_within_0.3_eV_of_the_conduction_band_bottom_percent": {"S 3p": 60, "As 4s": 27, "In 5p": 6, "As 4p": 1, "the rest": 6}, "shares_of_the_highest_filled_state_percent": {"S 3p": 97, "As 4p": 1, "the rest": 2}, "shares_of_the_lowest_empty_state_percent": {"S 3p": 59, "As 4s": 27, "In 5p": 7, "the rest": 6}}, "structure": {"cell": {"a": 5.703, "c": 9.33}, "sites": [["In", "2a", 0, 0, 0], ["As", "2c", 0, 0.5, 0.25], ["S", "8g", 0.2063, 0.2518, 0.3744]], "relaxed_in": "r²SCAN+rVV10", "starting_structure": "a calculated one from the Alexandria database"}, "ground_state": {"method": "r²SCAN+rVV10", "program": "our DFT code", "energy_above_hull_meV_per_atom": 84, "magnetic_order": "none"}, "notes_on_the_results": {"notes": ["Part of In 5p lies far down, among the s bands, which pull its lower mark down to −13.6 eV, and can pull its centre too, which comes out at −5.43 eV, so neither is given as a value.", "Part of As 4p lies far down, among the s bands, which pull its lower mark down to −12.5 eV, and can pull its centre too, which comes out at −6.61 eV, so neither is given as a value."]}, "run_times": {"this_property": ["Our DFT code, r²SCAN+rVV10 single point with density of states (6 atoms, 6×6×6 k-mesh, 12×12×12 k-mesh for the density of states): 16 s on 16 vCPUs (AMD EPYC)."]}}